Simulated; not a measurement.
{"formula": "Y2IrGa", "space_group": "P4/mmm", "property": "Bader charges", "method": {"name": "r²SCAN, with Bader's analysis of the density", "program": "our DFT code", "known_error": "In our tests on over 100 crystals, our DFT code's and VASP's mean charges of an element differed by 0.01 e in the median, and by about 0.3 e at most, in perchlorates, where our DFT code's match a calculation with all the electrons."}, "notes": ["A Bader charge is not an oxidation state: in a salt it's usually smaller, and in an alloy it also counts how the atoms share the space.", "Our own script averages the atoms' charges, and gives any maximum of the density on a bond between two like atoms of a non-metal or metalloid to those atoms.", "Electrons between the atoms, as in an electride, count as an atom's unless the density has a maximum there.", "The values leave out spin–orbit coupling."], "values": {"mean_charges_e": {"Y": 1.61, "Ir": -2.07, "Ga": -1.16}, "mean_basin_volumes_Å3": {"Y": 15.1, "Ir": 30.1, "Ga": 24.4}}, "structure": {"cell": {"a": 4.894, "c": 3.534}, "sites": [["Y", "2e", 0, 0.5, 0.5], ["Ir", "1a", 0, 0, 0], ["Ga", "1c", 0.5, 0.5, 0]], "relaxed_in": "r²SCAN", "starting_structure": "a calculated one from the Alexandria database"}, "ground_state": {"method": "r²SCAN", "program": "our DFT code", "energy_above_hull_meV_per_atom": 108, "magnetic_order": "none"}, "notes_on_the_results": {"notes": ["The remaining notes are on the crystal's structure and ground state.", "Another structure of this formula, one from Alexandria in space group P2_1/m, lies 72 meV per atom below the crystal."]}, "run_times": {"this_property": ["Our DFT code, r²SCAN single point with Bader charges (4 atoms, 2,560 k-points): 37 s on 4 vCPUs (Intel Xeon)."]}}